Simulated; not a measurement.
{"formula": "CoFeF6", "space_group": "P-1", "property": "electronic permittivity and Born charges", "method": {"name": "HSE06 perturbation theory, with the ions held, on the structure from r²SCAN+U (U = 2.3 eV on Co and 2.5 eV on Fe), in its magnetic order", "program": "dft", "known_error": "In our tests of HSE06 on 15 magnetic insulators, beside four in which it gave no value or didn't finish, the electronic permittivity was typically 6% from the measured one, and no crystal's mean error was much over 10%, except in two compounds of Eu, whose values were 20 and 51% too high."}, "notes": ["The indices and the reflectance, at normal incidence, hold well below the gap and above the vibrations, and the polarisability is by Clausius and Mossotti's relation. A single permittivity is a mean over directions, and the single index and the reflectance follow from the mean electronic permittivity. The principal indices are listed lowest first, and the birefringence is their spread.", "Tensors have x along a and y in the plane of a and b, and a Born tensor is that of the atom at its site's listed position, with a row for each direction of the field. An element's sites are numbered in the structure's order.", "The structure's stability wasn't tested in HSE06.", "The remaining notes are on the crystal's structure and ground state.", "In our tests on five chlorides and bromides, the gap in r²SCAN with a U was up to 1.5 eV too narrow. We have tested no fluoride, whose gap may be several eV too narrow.", "r²SCAN+U can choose the wrong magnetic order, or give one to a crystal that really has none.", "With a U, an order of the d orbitals can distort a crystal far more than it really does."], "structure": {"cell": {"a": 5.015, "b": 5.047, "c": 5.318, "alpha": 62.34, "beta": 62.09, "gamma": 60.72}, "sites": [["Co", "1a", 0, 0, 0], ["Fe", "1h", 0.5, 0.5, 0.5], ["F", "2i", 0.1357, 0.3572, 0.7534], ["F", "2i", 0.2448, 0.8586, 0.2522], ["F", "2i", 0.3641, 0.7505, 0.7486]], "relaxed_in": "r²SCAN+U (U = 2.3 eV on Co and 2.5 eV on Fe)", "starting_structure": "a calculated one from the Open Quantum Materials Database"}, "values": {"electronic_permittivity": 2.78, "refractive_index": 1.67, "principal_refractive_indices": [1.648, 1.668, 1.69], "birefringence": 0.042, "reflectance_below_the_gap": 0.063, "electronic_polarisability_Å3_per_formula_unit": 8.8, "electronic_permittivity_tensor": [[2.77, 0.02, 0], [0.02, 2.73, -0.03], [0, -0.03, 2.85]], "born_charges_e": [{"site": "Co", "mean": 3.73, "tensor": [[3.78, 0.54, 0.03], [-0.39, 3.59, -0.11], [0, -0.13, 3.83]]}, {"site": "Fe", "mean": 3.93, "tensor": [[3.88, -0.49, 0.01], [0.51, 3.84, -0.01], [0.01, -0.01, 4.07]]}, {"site": "F1", "mean": -1.29, "tensor": [[-1.55, -0.5, 0.76], [-0.5, -1.0, 0.47], [0.77, 0.47, -1.32]]}, {"site": "F2", "mean": -1.29, "tensor": [[-1.59, 0.46, -0.79], [0.45, -0.96, 0.44], [-0.78, 0.44, -1.31]]}, {"site": "F3", "mean": -1.26, "tensor": [[-0.69, 0.02, 0], [0, -1.76, -0.85], [0, -0.84, -1.32]]}]}, "ground_state": {"method": "r²SCAN+U", "program": "dft", "energy_above_hull_meV_per_atom": 2, "magnetic_order": "ferrimagnetic"}, "notes_on_the_results": {"notes": ["The remaining notes are on the crystal's structure and ground state.", "The crystal's relaxation began in space group R-3 with 8 atoms in the primitive cell, and didn't keep that symmetry."]}, "run_times": {"this_property": ["HSE06 single point, with its SCF unconverged (8 atoms, 48 k-points, spin-polarised): 51 s on 16 vCPUs (Intel Xeon).", "HSE06 single point (8 atoms, 48 k-points, spin-polarised): 4.4 min on 16 vCPUs (Intel Xeon).", "HSE06 DFPT permittivity and Born charges with their ground state (8 atoms, 48 k-points, further k-points of its own for the field's response, spin-polarised): 3.1 min on 16 vCPUs (Intel Xeon).", "Together these used 2.2 vCPU-hours."]}}